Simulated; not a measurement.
{"formula": "CaCo2P2", "space_group": "P-3m1", "property": "orbital make-up of the electronic states", "method": {"name": "r²SCAN, with Löwdin's projections of the states", "program": "our DFT code", "known_error": "In our tests on 61 crystals, our DFT code and VASP agreed within 0.05 eV on a centre and 1 point on a share nine times in ten, but another choice of orbitals often changes a share by 10 to 60% of itself, and typically moves a centre by 0.1 eV, or by 0.3 for an early metal's d and 0.7 for a metal's p."}, "notes": ["Our DFT code projects the states on free atoms' orbitals, made orthogonal by Löwdin's method, and our own script averages over energy, so counts and shares are approximate.", "A shell's centre is the mean energy of the middle 80% of its filled states, over all its element's atoms, and its marks are the means around their 10% and 90% points. Its count includes its share of the bonds, so a formally empty shell has one too.", "Energies are from the Fermi level, and states are counted down to −12 eV, or −17 for P 3p. A shell may have gaps between its marks, so its centre is a mean and needn't be a level. Weight in a distant band can pull a mark far out, and the centre too.", "Densities of states are of both spins, and are converged to about 5%, except beside narrow peaks and in dips. Those at the Fermi level are averaged over about 0.1 eV, so beside a steep edge they take in its tail.", "The rest of the states lies in shells that aren't named, such as most elements' outer s, or in no orbital, as between the atoms. Most metals' empty p shells aren't projected on, so their neighbours' counts and shares take in part of that weight.", "The empty d shell of Ca is projected on for the shares, and not for the counts.", "The d shell of Ca is wide enough to take in part of the neighbours' states, so its weight at the Fermi level can be too high.", "The remaining notes are on the crystal's structure and ground state.", "r²SCAN puts the magnetic metals Cr, Fe and Co too low in energy beside many of their compounds, so one that has been made can seem unstable, most of all where that element is among its competing phases."], "caution": "The crystal's structure or ground state is in some doubt; see the notes after the results.", "structure": {"cell": {"a": 3.694, "c": 6.59}, "sites": [["Ca", "1a", 0, 0, 0], ["Co", "2d", "1/3", "2/3", 0.3748], ["P", "2d", "1/3", "2/3", 0.7031]], "relaxed_in": "r²SCAN", "starting_structure": "a calculated one from the Open Quantum Materials Database"}, "values": {"filled_shells": {"Co 3d": {"electrons_per_atom": 8.0, "centre_eV": -2.07, "lower_mark_eV": -4.4, "upper_mark_eV": -0.6}, "P 3p": {"electrons_per_atom": 4.0, "centre_eV": -4.25, "lower_mark_eV": -5.7, "upper_mark_eV": -2.1}}, "states_at_the_fermi_level_per_eV_per_atom": 0.68, "mean_states_per_eV_per_atom_in_ranges_from_the_fermi_level": {"−1.5 to 0 eV": 0.94, "−0.3 to 0 eV": 0.82, "0 to 0.3 eV": 0.58, "0 to 1.5 eV": 0.57}, "shares_at_the_fermi_level_percent": {"Co 3d": 64, "P 3p": 19, "Ca 3d": 8, "the rest": 8}, "states_at_the_fermi_level_per_eV_per_atom_of_its_element": {"Ca 3d": 0.29, "Co 3d": 1.1, "P 3p": 0.33}}, "ground_state": {"method": "r²SCAN", "program": "our DFT code", "energy_above_hull_meV_per_atom": 95, "magnetic_order": "none"}, "notes_on_the_results": {"notes": ["Within 1.5 eV of the Fermi level the density of states, per eV and atom and averaged over about 0.1 eV, is highest (1.89) at the lower end of that range. Within 1.5 eV of the Fermi level it is lowest (0.49) at +0.45 eV.", "The remaining notes are on the crystal's structure and ground state.", "The crystal lies 95 meV per atom above another structure of this formula, one from the Materials Project in space group I4/mmm."]}, "run_times": {"this_property": ["Our DFT code, r²SCAN single point with density of states, 2 runs (5 atoms, 726 k-points, 4,410-point k-mesh for the density of states): 44 to 50 s each on 4 vCPUs (Intel Xeon).", "Of these, the runs added for the analysis of the shells (methods run: r²SCAN) used 3.3 vCPU-minutes.", "Of these, the runs added for the analysis of the Fermi level (methods run: r²SCAN) used 2.9 vCPU-minutes.", "A calculation may also rest on runs that weren't added for it."]}}